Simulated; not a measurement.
{"subject": "Diffusion of S in place of Ru, with one Ru vacancy, along the coincidence interface of RuAl(110) with Ti-terminated TiN(111)", "series": ["Vacancies, alone or with a guest, diffusing along the coincidence interface of RuAl(110) with Ti-terminated TiN(111), in which the moving element changes", "Diffusion of S in place of Ru, with one Ru vacancy, along interfaces of RuAl (CsCl type), in which the liner or cap changes"], "method": "Plane-wave PAW r²SCAN, at a cutoff of 510 eV, with no spin–orbit coupling, zero-point energy, tunnelling or entropy. The periodic cell has 303 sites and one defect, 8.9 Å from its images. Its size is fixed, as are the atoms at its second interface, 12.9 Å away through the RuAl and 9.5 Å on the other side. The perfect crystal's cell has 128 sites, and meshes that are about as dense. The perfect crystal's lowest form was also relaxed in r²SCAN in a cell of 432 sites. That changes its lowest energy by -0.22 eV in r²SCAN, and the segregation energies count from there. PBEsol and RPBE take r²SCAN's change. The perfect crystal's barriers are still the smaller cell's. A learned potential proposed the defect's forms and the hops between them, some of several atoms at once, from 4.5 Å into the RuAl, where heights are negative, to 1.0 Å beyond the interface. The guest wasn't tried on the sites of the TiN or inside that, where it may lie lower. An optimiser of ours then relaxed on r²SCAN's forces the forms that might be lowest, and the forms and saddles of the lowest routes, aiming at 0.03 eV/Å, on 3 k-points and with a Gaussian smearing of 0.25 eV. Those runs had no spin. It passed by those of the host's hops that the potential, corrected by the case's DFT results, put about 0.3 eV or more under their route's top. Hops in which atoms pass from site to site in a ring round the cell, or that take an antisite about half its width from the rest of the defect, were left out. Each relaxed hop was traced from end to end, in steps that move no atom by more than about 1 Å, so a short one may have no points but its ends and its top. No frequencies were calculated. Each energy is a single point on 17 k-points, with a search for lower electronic states, extrapolated from a smearing of 0.15 eV. There the program solves a few k-points and interpolates to the rest, and the search's trials take a coarser mesh. The other methods are such single points on r²SCAN's deciding structures, on 17 k-points, scaled to their own volume of RuAl: PBEsol (480 eV, lengths × 0.9975) and RPBE (480 eV, lengths × 1.0131). Lengths, charges and moments are r²SCAN's. A route is a chain of hops that carries S on without end, at least partly along the named direction, and its migration barrier is its highest point over that defect's lowest form. A guest and its vacancy or extra atom travel together, within about half the cell's width, so routes on which they part are left out. Of the host's atoms only Ru was sent from site to site, so forms and routes with antisites weren't sought, though any that turned up count. They could raise or lower the barrier. Each migration barrier counts from the lowest state in its own cell, so where the interface binds the mover it can have a higher one than the crystal and still carry more.", "known_errors": "In random cases without a gap, a second search, twice as hard and on another potential, changed the easiest direction's value by 0.03 eV on average (2% of the mean value), and by over 0.1 eV in 4 of 32, and the other direction's by 0.02 eV on average (1% of the mean value), and by over 0.1 eV in 3 of 32. In tests, mostly of metals' grain boundaries, a new search in a cell of about twice the area changed the easiest direction's value by 0.15 eV on average (8% of the mean value), and by over 0.1 eV in 7 of 12, and the other direction's by 0.13 eV on average (6% of the mean value), and by over 0.1 eV in 3 of 11. One ordered boundary or interface at 0 K isn't a real one, which is more disordered and has many routes. ", "lab_check": "This sort missed its lab check, of activation energies along wires' interfaces. Differences between liners or caps were off by 0.39 eV, or 128% of their measured size. Real liners and caps are often amorphous, and ours are crystals.", "clean_interface": {"method": "r²SCAN", "surface_cells_of_wire_and_partner": [13, 21], "angle_between_their_shortest_lattice_vectors_deg": 11.3, "wire_strain_percent": 0, "partner_principal_strains_percent": [1.7, -1.2], "wire_thickness_A": 12.9, "partner_thickness_A": 9.5, "wire_atoms_in_a_full_layer": 26, "wire_atoms_added_at_the_interface": 0, "wires_outer_layers": [{"atoms": 26, "spacing_from_the_partners_first_layer_A": 2.29}], "pairs_across_the_interface": {"Al-N": {"shortest_A": 3.57}, "Al-Ti": {"shortest_A": 2.63, "within_3.37_A": {"pairs_per_nm2": 20.8, "mean_A": 2.97}}, "Ru-N": {"shortest_A": 3.34}, "Ru-Ti": {"shortest_A": 2.37, "within_3.67_A": {"pairs_per_nm2": 28.1, "mean_A": 2.94}}}, "work_of_separation_J_m2": 4.7, "work_of_parting_one_layer_within_the_wire_J_m2": 4.18, "found_by": "learned potentials' searches over translations and the number of the wire's formula units, with the lowest forms relaxed in r²SCAN. The orientation and termination were chosen, and the interface was kept sharp."}, "doubts": ["Some of these results are doubtful; see the notes after them."], "in_the_perfect_crystal": [{"defect": "S in place of Ru, with one Ru vacancy", "searched": {"PET-MAD": {"starts": 22, "forms": 6, "paths": 66}, "r²SCAN": {"forms": 5, "paths": 2, "further_tops_looked_at": 7}}, "forms": [{"form": "A", "S": {"neighbours_A": {"Ru": [2.27, 2.31, 2.39, 2.4, 2.42, 2.43]}, "next_atom_beyond_those_A": 2.86, "Voronoi_volume_A3": 13.4, "from_the_nearest_Ru_site_A": 2.28, "Bader_charge_e": -0.65}, "antisites": ["Al on Ru, 3.0 Å from the empty site", "S on Al, 2.6 Å from the empty site"], "element_of_the_empty_site": "Ru", "emptiest_Ru_site_before_it_was_emptied": {"neighbours_A": {"Al": [2.58, 2.58, 2.58, 2.58, 2.58, 2.58, 2.58, 2.58], "Ru": [2.98, 2.98, 2.98, 2.98, 2.98, 2.98]}, "next_atom_beyond_those_A": 4.22, "Voronoi_volume_A3": 13.3}, "nearest_atom_to_that_site_now_A": 2.59, "S_to_that_A": 2.82, "host_atoms_well_off_their_sites": 1, "over_the_lowest_form_eV": {"r²SCAN": 0.0}}, {"form": "B", "S": {"neighbours_A": {"Ru": [2.28, 2.34, 2.34, 2.36, 2.48, 2.48]}, "next_atom_beyond_those_A": 2.82, "Voronoi_volume_A3": 13.2, "from_the_nearest_Ru_site_A": 2.34, "Bader_charge_e": -0.66}, "antisites": ["Al on Ru, 4.2 Å from the empty site", "S on Al, 2.6 Å from the empty site"], "element_of_the_empty_site": "Ru", "emptiest_Ru_site_before_it_was_emptied": {"neighbours_A": {"Al": [2.58, 2.58, 2.58, 2.58, 2.58, 2.58, 2.58, 2.58], "Ru": [2.98, 2.98, 2.98, 2.98, 2.98, 2.98]}, "next_atom_beyond_those_A": 4.22, "Voronoi_volume_A3": 13.3}, "nearest_atom_to_that_site_now_A": 0.03, "S_to_that_A": 2.84, "host_atoms_well_off_their_sites": 1, "over_the_lowest_form_eV": {"r²SCAN": 0.24}}, {"form": "C", "S": {"neighbours_A": {"Al": [2.32, 2.59, 2.59, 2.69, 2.86, 2.94, 2.95], "Ru": [2.51, 2.58, 2.59]}, "next_atom_beyond_those_A": 3.23, "Voronoi_volume_A3": 14.3, "from_the_nearest_Ru_site_A": 0.6, "Bader_charge_e": -1.22}, "emptiest_Ru_site_before_it_was_emptied": {"neighbours_A": {"Al": [2.58, 2.58, 2.58, 2.58, 2.58, 2.58, 2.58, 2.58], "Ru": [2.98, 2.98, 2.98, 2.98, 2.98, 2.98]}, "next_atom_beyond_those_A": 4.22, "Voronoi_volume_A3": 13.3}, "nearest_atom_to_that_site_now_A": 2.47, "S_to_that_A": 4.32, "over_the_lowest_form_eV": {"r²SCAN": 0.98}}], "main_hops": [{"hop": 1, "between_forms": ["B", "C"], "atoms_that_move_A": [["S", 2.99], ["Al", 2.57]], "S_at_the_top": {"neighbours_A": {"Ru": [2.31, 2.43, 2.43], "Al": [2.35, 2.57, 2.58, 2.68]}, "next_atom_beyond_those_A": 3.14, "Voronoi_volume_A3": 14.7, "Bader_charge_e": -1.11}, "top_over_its_two_ends_eV": {"r²SCAN": [1.44, 0.71]}, "top_over_the_lowest_form_eV": {"r²SCAN": 1.68}}, {"hop": 2, "between_forms": ["A", "A"], "atoms_that_move_A": [["Al", 3.36]], "Al_at_the_top": {"neighbours_A": {"S": [2.31], "Al": [2.47, 2.47, 2.65], "Ru": [2.89, 2.9, 2.9, 2.9]}, "next_atom_beyond_those_A": 3.53, "Voronoi_volume_A3": 18.1, "Bader_charge_e": 0.52, "moment_muB": 0.01}, "top_over_its_two_ends_eV": {"r²SCAN": [2.17, 2.17]}, "top_over_the_lowest_form_eV": {"r²SCAN": 2.17}}], "lowest_route_in_any_direction": {"hops_in_a_repeat": 9, "repeat_A": 2.99, "highest_hop": 2, "migration_barrier_eV": {"r²SCAN": 2.17, "PBEsol": 2.06, "RPBE": 1.96}}}], "at_the_interface": [{"defect": "S in place of Ru, with one Ru vacancy", "searched": {"PET-MAD": {"starts": 292, "forms": 322, "paths": 565}, "r²SCAN": {"forms": 58, "paths": 37, "further_tops_looked_at": 8}}, "forms": [{"form": "A", "S": {"height_A": -0.5, "neighbours_A": {"Al": [2.31, 2.57], "Ti": [2.35, 2.4, 2.5]}, "next_atom_beyond_those_A": 2.93, "Voronoi_volume_A3": 16.9, "from_the_nearest_Ru_site_A": 1.16}, "emptiest_Ru_site_before_it_was_emptied": {"height_A": -1.06, "neighbours_A": {"Ti": [2.41, 2.94], "Al": [2.54, 2.55, 2.58, 2.65, 2.73, 2.77], "Ru": [2.85, 2.87]}, "next_atom_beyond_those_A": 3.13, "Voronoi_volume_A3": 14.4}, "nearest_atom_to_that_site_now_A": 2.0, "S_to_that_A": 2.0, "over_the_lowest_form_eV": {"r²SCAN": 0.0}}, {"form": "B", "S": {"height_A": -0.51, "neighbours_A": {"Al": [2.3, 2.56, 2.91], "Ti": [2.35, 2.39, 2.53], "N": [2.83]}, "next_atom_beyond_those_A": 3.37, "Voronoi_volume_A3": 16.7, "from_the_nearest_Ru_site_A": 1.23, "Bader_charge_e": -1.66}, "emptiest_Ru_site_before_it_was_emptied": {"height_A": -1.08, "neighbours_A": {"Ti": [2.4, 2.98], "Al": [2.53, 2.55, 2.57, 2.63, 2.74, 2.75], "Ru": [2.85, 2.88]}, "next_atom_beyond_those_A": 3.09, "Voronoi_volume_A3": 14.3}, "nearest_atom_to_that_site_now_A": 1.92, "S_to_that_A": 1.92, "over_the_lowest_form_eV": {"r²SCAN": 0.06}}, {"form": "C", "S": {"height_A": -0.52, "neighbours_A": {"Ti": [2.28, 2.46, 2.53], "Al": [2.29, 2.67], "Ru": [2.31]}, "next_atom_beyond_those_A": 2.87, "Voronoi_volume_A3": 14.5, "from_the_nearest_Ru_site_A": 1.02, "Bader_charge_e": -1.54}, "emptiest_Ru_site_before_it_was_emptied": {"height_A": -3.33, "neighbours_A": {"Al": [2.47, 2.52, 2.57, 2.57, 2.58, 2.6, 2.6, 2.61], "Ru": [2.92, 2.95, 2.98, 2.99, 3.1, 3.17]}, "next_atom_beyond_those_A": 4.15, "Voronoi_volume_A3": 13.2}, "nearest_atom_to_that_site_now_A": 2.24, "S_to_that_A": 5.06, "over_the_lowest_form_eV": {"r²SCAN": 1.19}}, {"form": "D", "S": {"height_A": -0.53, "neighbours_A": {"Al": [2.28, 2.69, 2.93, 2.96], "Ti": [2.29, 2.43, 2.53], "Ru": [2.31], "N": [2.88]}, "next_atom_beyond_those_A": 3.47, "Voronoi_volume_A3": 14.1, "from_the_nearest_Ru_site_A": 1.05, "Bader_charge_e": -1.55}, "emptiest_Ru_site_before_it_was_emptied": {"height_A": -1.0, "neighbours_A": {"Al": [2.53, 2.58, 2.66, 2.67, 2.7, 2.74], "Ti": [2.61, 2.72, 2.93], "Ru": [2.85, 2.94, 3.1, 3.18]}, "next_atom_beyond_those_A": 3.34, "Voronoi_volume_A3": 14.3}, "nearest_atom_to_that_site_now_A": 2.49, "S_to_that_A": 4.84, "over_the_lowest_form_eV": {"r²SCAN": 1.65}}, {"form": "E", "S": {"height_A": -1.17, "neighbours_A": {"Ru": [2.29, 2.42, 2.44], "Ti": [2.68, 2.7], "Al": [2.72, 2.87]}, "next_atom_beyond_those_A": 2.98, "Voronoi_volume_A3": 15.6, "from_the_nearest_Ru_site_A": 2.37, "Bader_charge_e": -0.98}, "antisites": ["Al on Ru, 3.2 Å from the empty site", "S on Al, 2.5 Å from the empty site"], "element_of_the_empty_site": "Ru", "emptiest_Ru_site_before_it_was_emptied": {"height_A": -1.06, "neighbours_A": {"Ti": [2.41, 2.94], "Al": [2.54, 2.55, 2.58, 2.65, 2.73, 2.77], "Ru": [2.85, 2.87]}, "next_atom_beyond_those_A": 3.13, "Voronoi_volume_A3": 14.4}, "nearest_atom_to_that_site_now_A": 0.23, "S_to_that_A": 2.7, "host_atoms_well_off_their_sites": 1, "over_the_lowest_form_eV": {"r²SCAN": 1.85}}, {"form": "F", "S": {"height_A": -3.81, "neighbours_A": {"Al": [2.35, 2.61, 2.62, 2.65, 2.76, 2.83], "Ru": [2.5, 2.5, 2.58]}, "next_atom_beyond_those_A": 3.04, "Voronoi_volume_A3": 14.0, "from_the_nearest_Ru_site_A": 0.55}, "emptiest_Ru_site_before_it_was_emptied": {"height_A": -1.06, "neighbours_A": {"Ti": [2.41, 2.94], "Al": [2.54, 2.55, 2.58, 2.65, 2.73, 2.77], "Ru": [2.85, 2.87]}, "next_atom_beyond_those_A": 3.13, "Voronoi_volume_A3": 14.4}, "nearest_atom_to_that_site_now_A": 2.29, "S_to_that_A": 3.52, "over_the_lowest_form_eV": {"r²SCAN": 2.05}}], "main_hops": [{"hop": 1, "between_forms": ["F", "E"], "atoms_that_move_A": [["S", 2.84], ["Al", 2.8]], "S_at_the_top": {"height_A": -2.45, "neighbours_A": {"Al": [2.21, 2.24, 2.4, 2.79], "Ru": [2.43, 2.45, 2.71]}, "next_atom_beyond_those_A": 3.28, "Voronoi_volume_A3": 14.3, "Bader_charge_e": -1.6}, "top_over_its_two_ends_eV": {"r²SCAN": [1.41, 1.61]}, "top_over_the_lowest_form_eV": {"r²SCAN": 3.46}}, {"hop": 2, "between_forms": ["C", "D"], "atoms_that_move_A": [["Ru", 3.2]], "Ru_at_the_top": {"height_A": -2.21, "neighbours_A": {"Al": [2.4, 2.42, 2.44, 2.49]}, "next_atom_beyond_those_A": 3.06, "Voronoi_volume_A3": 18.7, "Bader_charge_e": -1.42}, "top_over_its_two_ends_eV": {"r²SCAN": [2.35, 1.89]}, "top_over_the_lowest_form_eV": {"r²SCAN": 3.55}}], "lowest_route_along_[001]": {"hops_in_a_repeat": 25, "repeat_A": {"[001]": 2.98, "[1-10]": 8.44}, "highest_hop": 2, "migration_barrier_eV": {"r²SCAN": 3.55, "PBEsol": 3.43, "RPBE": 3.27}}, "lowest_route_along_[1-10]": {"hops_in_a_repeat": 25, "repeat_A": {"[001]": 2.98, "[1-10]": 8.44}, "highest_hop": 2, "migration_barrier_eV": {"r²SCAN": 3.55, "PBEsol": 3.43, "RPBE": 3.27}}}], "result": {"in the perfect crystal": {"migration_barrier_eV": {"r²SCAN": 2.17, "PBEsol": 2.06, "RPBE": 1.96}}, "along [001]": {"migration_barrier_eV": {"r²SCAN": 3.55, "PBEsol": 3.43, "RPBE": 3.27}}, "along [1-10]": {"migration_barrier_eV": {"r²SCAN": 3.55, "PBEsol": 3.43, "RPBE": 3.27}}, "segregation_energy_eV_negative_if_bound": {"r²SCAN": -1.25, "PBEsol": -1.37, "RPBE": -1.47}, "easiest_top_over_the_lowest_state_in_the_perfect_crystal_eV": {"r²SCAN": 2.3, "PBEsol": 2.06, "RPBE": 1.8}, "easiest_direction_less_the_perfect_crystal_eV": {"r²SCAN": 1.38, "PBEsol": 1.38, "RPBE": 1.31}, "agreement": "The methods agree on the sign. In r²SCAN, PBEsol and RPBE the migration barrier is higher along the interface. They span 0.07 eV, or 5% of the largest.", "with_the_segregation_energy_counted": {"about": "That difference plus the segregation energy is the change in the activation energy of the flux that this defect carries, while it's dilute and in equilibrium with the perfect crystal. A strongly bound one soon fills its sites, and then gains less. Another defect may carry more.", "easiest_direction_less_the_perfect_crystal_eV": {"r²SCAN": 0.13, "PBEsol": 0.01, "RPBE": -0.16}, "agreement": "The methods disagree on the sign. In RPBE that flux has a lower activation energy along the interface. In r²SCAN that flux has a higher activation energy along the interface. In PBEsol the difference is within 0.05 eV of zero. They span 0.29 eV, or 181% of the largest."}, "log10_rates": {"about": "The common logarithm of (kT/h) exp(−E/kT), per second, with that migration barrier as E. The prefactor is assumed, and entropies and correlation are left out, so it may be off by a few powers of ten. It's for a defect that is already there.", "at_100_C": {"easiest direction": {"r²SCAN": -35.1, "PBEsol": -33.4, "RPBE": -31.3, "spread": 3.8}, "perfect crystal": {"r²SCAN": -16.4, "PBEsol": -14.9, "RPBE": -13.6, "spread": 2.8}}, "at_400_C": {"easiest direction": {"r²SCAN": -13.4, "PBEsol": -12.5, "RPBE": -11.3, "spread": 2.1}, "perfect crystal": {"r²SCAN": -3.1, "PBEsol": -2.3, "RPBE": -1.5, "spread": 1.6}}}}, "structures": {"of": "S in place of Ru, with one Ru vacancy, at the interface, relaxed in r²SCAN", "cell_A": [[-2.9827, 8.4365, 0.0], [-17.8964, -4.2182, 0.0], [0.049, 0.2962, 22.4024]], "interface_at_z_A": 11.2, "symbols": "Al Al Al Al Al Al Al Al Al Al Al Al Al N N N N N N N N N N N N N N N N N N N N N Ti Ti Ti Ti Ti Ti Ti Ti Ti Ti Ti Ti Ti Ti Ti Ti Ti Ti Ti Ti Ti Ru Ru Ru Ru Ru Ru Ru Ru Ru Ru Ru Ru Ru Al Al Al Al Al Al Al Al Al Al Al Al Al Al Al Al Al Al Al Al Al Al Al Al Al Al Al Al Al Al Al Al Al Al Al Al Al Al Al Al Al Al Al Al Al Al Al Al Al Al Al Al Al Al Al Al Al Al Al Al Al Al Al Al Al Ti Ti Ti Ti Ti Ti Ti Ti Ti Ti Ti Ti Ti Ti Ti Ti Ti Ti Ti Ti Ti N N N N N N N N N N N N N N N N N N N N N Ti Ti Ti Ti Ti Ti Ti Ti Ti Ti Ti Ti Ti Ti Ti Ti Ti Ti Ti Ti Ti N N N N N N N N N N N N N N N N N N N N N Ti Ti Ti Ti Ti Ti Ti Ti Ti Ti Ti Ti Ti Ti Ti Ti Ti Ti Ti Ti Ti Ru Ru Ru Ru Ru Ru Ru Ru Ru Ru Ru Ru Ru Ru Ru Ru Ru Ru Ru Ru Ru Ru Ru Ru Ru Ru Ru Ru Ru Ru Ru Ru Ru Ru Ru Ru Ru Ru Ru Ru Ru Ru Ru Ru Ru Ru Ru Ru Ru Ru Ru Ru Ru Ru Ru Ru Ru Ru Ru Ru Ru Ru Ru S", "lowest_form_A": [[4.03, -1.59, 21.94], [6.95, -5.81, 21.9], [7.13, -1.67, 21.92], [10.02, -5.96, 21.93], [10.15, -1.69, 21.92], [10.09, 2.45, 22.09], [13.08, -1.67, 21.99], [12.99, 2.6, 22.22], [15.88, -1.57, 22.02], [15.89, 2.76, 22.1], [18.79, -1.5, 21.97], [0.96, -1.46, 21.97], [3.88, -5.7, 21.92], [9.23, -0.11, 18.36], [12.22, -0.7, 18.42], [15.25, -1.31, 18.45], [4.32, -1.76, 18.39], [7.28, -2.34, 18.38], [10.26, -2.91, 18.4], [13.26, -3.51, 18.44], [16.29, -4.15, 18.46], [17.26, 0.86, 18.39], [2.36, -3.97, 18.36], [5.34, -4.56, 18.34], [8.31, -5.13, 18.35], [11.27, -5.74, 18.42], [11.25, 2.1, 18.47], [14.26, 1.48, 18.45], [18.28, -1.94, 18.45], [3.39, -6.77, 18.4], [6.34, -7.37, 18.36], [6.27, 0.48, 18.34], [16.31, 3.66, 18.43], [1.38, -1.17, 18.41], [7.88, 1.0, 19.54], [10.84, 0.4, 19.61], [13.87, -0.18, 19.61], [3.0, -0.6, 19.55], [5.92, -1.18, 19.51], [8.88, -1.78, 19.5], [11.91, -2.39, 19.59], [14.98, -3.02, 19.61], [15.96, 1.95, 19.55], [18.94, 1.32, 19.56], [4.02, -3.47, 19.6], [6.99, -4.0, 19.59], [9.95, -4.54, 19.56], [12.9, -5.14, 19.56], [12.93, 2.61, 19.59], [16.93, -0.79, 19.58], [20.0, -1.41, 19.52], [5.09, -6.22, 19.53], [7.98, -6.8, 19.52], [18.03, -3.61, 19.62], [17.98, 4.23, 19.57], [2.46, -3.58, 21.7], [2.43, 0.59, 21.65], [5.5, -3.69, 21.69], [5.54, 0.42, 21.64], [8.54, -3.8, 21.67], [8.69, 0.41, 21.73], [11.52, -3.85, 21.67], [11.71, 0.44, 21.82], [14.39, -3.86, 21.79], [14.58, 0.6, 21.77], [17.24, -3.67, 21.85], [17.43, 0.62, 21.72], [20.23, -3.58, 21.75], [3.98, 0.21, 1.48], [6.99, -4.04, 1.49], [7.01, 0.16, 1.5], [10.0, -4.07, 1.5], [10.02, 0.14, 1.58], [12.95, -4.05, 1.59], [13.01, 0.18, 1.65], [15.89, -4.0, 1.68], [15.94, 0.23, 1.62], [18.86, -3.95, 1.63], [18.87, 0.26, 1.54], [3.95, -8.17, 1.54], [3.96, -3.98, 1.5], [6.99, -6.13, 3.64], [7.0, -1.92, 3.65], [9.99, -6.14, 3.67], [10.01, -1.92, 3.69], [9.97, 2.3, 3.77], [12.98, -1.91, 3.75], [12.97, 2.32, 3.83], [15.95, -1.9, 3.78], [15.96, 2.33, 3.82], [18.92, -1.89, 3.75], [1.03, -1.89, 3.73], [4.0, -6.12, 3.68], [4.0, -1.9, 3.66], [7.01, -4.02, 5.63], [7.01, 0.19, 5.7], [10.04, -4.01, 5.69], [10.0, 0.21, 5.77], [12.98, -4.0, 5.82], [12.98, 0.22, 5.84], [15.96, -4.0, 5.88], [15.98, 0.2, 5.86], [18.97, -4.02, 5.85], [18.96, 0.18, 5.81], [1.07, 0.18, 5.8], [4.01, -4.04, 5.69], [4.03, 0.18, 5.73], [7.02, -1.91, 7.8], [10.03, -6.09, 7.9], [9.96, -1.86, 7.89], [9.99, 2.37, 7.98], [12.96, -1.86, 8.0], [12.97, 2.35, 8.01], [15.99, -1.9, 8.02], [16.01, 2.29, 8.01], [19.02, -1.95, 7.99], [1.13, -1.96, 8.0], [4.11, -6.2, 7.91], [4.1, -1.94, 7.93], [7.07, -6.18, 7.83], [6.98, 0.3, 9.85], [9.96, -3.88, 9.79], [9.85, 0.24, 9.93], [12.96, -3.88, 9.99], [12.86, 0.29, 9.97], [16.02, -4.01, 10.02], [15.96, 0.21, 9.97], [19.1, -4.11, 10.02], [19.08, 0.08, 9.96], [1.22, 0.1, 9.98], [4.2, -4.14, 9.81], [4.17, 0.13, 9.91], [7.07, -4.14, 9.62], [12.92, 2.61, 12.32], [15.89, 2.08, 12.33], [18.85, 1.52, 12.37], [7.96, 1.07, 12.35], [10.99, 0.41, 12.38], [13.99, -0.2, 12.4], [16.91, -0.8, 12.37], [19.8, -1.41, 12.36], [2.92, -0.56, 12.36], [5.92, -1.16, 12.38], [9.02, -1.79, 12.31], [12.02, -2.39, 12.37], [14.9, -3.03, 12.38], [17.81, -3.61, 12.38], [17.81, 4.25, 12.42], [3.83, -3.36, 12.38], [6.94, -3.98, 12.34], [9.98, -4.67, 12.35], [12.94, -5.27, 12.36], [4.83, -6.2, 12.3], [7.87, -6.8, 12.3], [12.62, 0.95, 13.52], [15.58, 0.37, 13.53], [18.51, -0.21, 13.52], [7.62, -0.67, 13.47], [10.66, -1.26, 13.51], [13.63, -1.86, 13.56], [16.55, -2.46, 13.55], [19.49, -3.06, 13.53], [2.62, -2.23, 13.56], [5.59, -2.86, 13.44], [8.63, -3.46, 13.42], [11.61, -4.08, 13.49], [14.58, -4.7, 13.56], [14.56, 3.17, 13.57], [17.54, 2.59, 13.58], [3.57, -5.05, 13.52], [6.57, -5.66, 13.47], [9.59, -6.28, 13.49], [9.64, 1.53, 13.51], [1.6, 0.57, 13.5], [4.6, -0.03, 13.5], [11.28, 2.07, 14.72], [14.25, 1.48, 14.72], [17.21, 0.91, 14.73], [6.28, 0.5, 14.67], [9.27, -0.13, 14.7], [12.27, -0.72, 14.75], [15.25, -1.33, 14.76], [18.21, -1.93, 14.73], [1.32, -1.1, 14.73], [4.3, -1.72, 14.68], [7.29, -2.34, 14.66], [10.28, -2.94, 14.67], [13.25, -3.54, 14.74], [16.22, -4.14, 14.77], [16.23, 3.71, 14.76], [2.27, -3.93, 14.73], [5.27, -4.51, 14.67], [8.29, -5.13, 14.67], [11.28, -5.75, 14.71], [3.29, -6.73, 14.7], [6.26, -7.34, 14.66], [10.93, 0.42, 15.97], [13.92, -0.18, 15.99], [16.9, -0.79, 15.99], [5.96, -1.2, 15.92], [8.94, -1.8, 15.92], [11.93, -2.4, 15.97], [14.92, -3.0, 16.0], [17.89, -3.6, 16.0], [18.89, 1.42, 15.97], [3.98, -3.41, 15.94], [6.96, -4.0, 15.91], [9.94, -4.6, 15.93], [12.94, -5.21, 15.98], [12.93, 2.62, 16.0], [15.9, 2.03, 15.99], [19.88, -1.4, 15.97], [4.98, -6.21, 15.93], [7.95, -6.81, 15.92], [7.95, 1.02, 15.93], [17.9, 4.24, 15.97], [2.98, -0.59, 15.94], [9.6, 1.56, 17.22], [12.58, 0.97, 17.26], [15.57, 0.34, 17.24], [4.64, -0.05, 17.16], [7.61, -0.66, 17.15], [10.6, -1.25, 17.19], [13.6, -1.86, 17.24], [16.6, -2.47, 17.27], [17.6, 2.54, 17.22], [2.68, -2.3, 17.2], [5.65, -2.87, 17.2], [8.61, -3.46, 17.18], [11.59, -4.05, 17.21], [14.59, -4.67, 17.24], [14.6, 3.16, 17.25], [18.56, -0.28, 17.22], [3.67, -5.09, 17.18], [6.66, -5.68, 17.15], [9.63, -6.27, 17.17], [19.58, -3.08, 17.23], [1.68, 0.54, 17.2], [2.47, -1.86, 1.56], [5.45, -6.1, 1.53], [5.5, -1.91, 1.54], [8.47, -6.16, 1.52], [8.52, -1.95, 1.55], [11.47, -6.18, 1.6], [11.49, -1.95, 1.59], [11.46, 2.27, 1.73], [14.44, -1.91, 1.64], [14.44, 2.35, 1.74], [17.39, -1.87, 1.64], [17.39, 2.38, 1.64], [2.46, -6.06, 1.59], [2.51, 0.21, 3.64], [5.49, -4.02, 3.6], [5.5, 0.19, 3.6], [8.51, -4.04, 3.59], [8.5, 0.18, 3.64], [11.49, -4.03, 3.66], [11.49, 0.19, 3.72], [14.45, -4.02, 3.74], [14.47, 0.21, 3.75], [17.43, -4.0, 3.76], [17.44, 0.22, 3.72], [20.42, -3.99, 3.71], [2.5, -4.0, 3.65], [5.53, -6.16, 5.75], [5.51, -1.92, 5.76], [8.52, -6.13, 5.74], [8.52, -1.91, 5.76], [11.48, -6.11, 5.81], [11.5, -1.88, 5.83], [11.48, 2.33, 5.89], [14.47, -1.89, 5.89], [14.48, 2.32, 5.91], [17.46, -1.91, 5.89], [17.48, 2.3, 5.88], [2.56, -6.15, 5.83], [2.55, -1.93, 5.82], [5.56, -4.06, 7.74], [5.57, 0.2, 7.84], [8.53, -4.02, 7.7], [8.48, 0.23, 7.85], [11.49, -3.96, 7.89], [11.45, 0.24, 7.93], [14.48, -3.97, 7.99], [14.47, 0.23, 7.96], [17.5, -4.02, 8.0], [17.51, 0.17, 7.97], [20.51, -4.08, 7.96], [2.62, -4.07, 7.89], [2.62, 0.14, 7.92], [8.63, -5.99, 10.14], [11.5, -6.06, 10.24], [11.32, -1.82, 10.15], [11.44, 2.4, 10.23], [14.46, -1.8, 10.26], [14.49, 2.3, 10.22], [17.57, -1.96, 10.28], [17.57, 2.19, 10.23], [2.77, -6.23, 10.19], [2.73, -2.05, 10.26], [5.75, -6.19, 10.09], [7.27, -2.12, 10.7]], "top_of_the_easiest_route_A": [[4.03, -1.59, 21.94], [6.95, -5.81, 21.9], [7.13, -1.67, 21.92], [10.02, -5.96, 21.93], [10.15, -1.69, 21.92], [10.09, 2.45, 22.09], [13.08, -1.67, 21.99], [12.99, 2.6, 22.22], [15.88, -1.57, 22.02], [15.89, 2.76, 22.1], [18.79, -1.5, 21.97], [0.96, -1.46, 21.97], [3.88, -5.7, 21.92], [9.23, -0.11, 18.36], [12.22, -0.7, 18.42], [15.25, -1.31, 18.45], [4.32, -1.76, 18.39], [7.28, -2.34, 18.38], [10.26, -2.91, 18.4], [13.26, -3.51, 18.44], [16.29, -4.15, 18.46], [17.26, 0.86, 18.39], [2.36, -3.97, 18.36], [5.34, -4.56, 18.34], [8.31, -5.13, 18.35], [11.27, -5.74, 18.42], [11.25, 2.1, 18.47], [14.26, 1.48, 18.45], [18.28, -1.94, 18.45], [3.39, -6.77, 18.4], [6.34, -7.37, 18.36], [6.27, 0.48, 18.34], [16.31, 3.66, 18.43], [1.38, -1.17, 18.41], [7.88, 1.0, 19.54], [10.84, 0.4, 19.61], [13.87, -0.18, 19.61], [3.0, -0.6, 19.55], [5.92, -1.18, 19.51], [8.88, -1.78, 19.5], [11.91, -2.39, 19.59], [14.98, -3.02, 19.61], [15.96, 1.95, 19.55], [18.94, 1.32, 19.56], [4.02, -3.47, 19.6], [6.99, -4.0, 19.59], [9.95, -4.54, 19.56], [12.9, -5.14, 19.56], [12.93, 2.61, 19.59], [16.93, -0.79, 19.58], [20.0, -1.41, 19.52], [5.09, -6.22, 19.53], [7.98, -6.8, 19.52], [18.03, -3.61, 19.62], [17.98, 4.23, 19.57], [2.46, -3.58, 21.7], [2.43, 0.59, 21.65], [5.5, -3.69, 21.69], [5.54, 0.42, 21.64], [8.54, -3.8, 21.67], [8.69, 0.41, 21.73], [11.52, -3.85, 21.67], [11.71, 0.44, 21.82], [14.39, -3.86, 21.79], [14.58, 0.6, 21.77], [17.24, -3.67, 21.85], [17.43, 0.62, 21.72], [20.23, -3.58, 21.75], [3.96, 0.23, 1.49], [6.98, -4.02, 1.49], [7.0, 0.18, 1.49], [9.98, -4.05, 1.51], [10.01, 0.16, 1.59], [12.93, -4.03, 1.6], [12.98, 0.2, 1.66], [15.87, -3.98, 1.68], [15.92, 0.26, 1.62], [18.84, -3.93, 1.62], [18.85, 0.28, 1.55], [3.93, -8.15, 1.54], [3.94, -3.96, 1.52], [6.95, -6.09, 3.64], [7.0, -1.88, 3.62], [9.95, -6.1, 3.67], [9.97, -1.88, 3.7], [9.94, 2.34, 3.77], [12.94, -1.88, 3.76], [12.93, 2.35, 3.83], [15.92, -1.86, 3.79], [15.91, 2.37, 3.79], [18.86, -1.84, 3.74], [0.99, -1.84, 3.72], [3.97, -6.07, 3.68], [3.95, -1.86, 3.63], [6.96, -3.97, 5.67], [6.97, 0.28, 5.73], [9.96, -3.95, 5.73], [9.93, 0.26, 5.8], [12.92, -3.95, 5.82], [12.93, 0.26, 5.86], [15.92, -3.96, 5.87], [15.93, 0.24, 5.86], [18.9, -3.96, 5.85], [18.89, 0.27, 5.81], [0.97, 0.26, 5.76], [3.98, -3.95, 5.68], [4.0, 0.27, 5.69], [6.92, -1.78, 7.8], [9.97, -6.02, 7.87], [9.89, -1.79, 7.9], [9.91, 2.42, 7.99], [12.91, -1.8, 8.01], [12.92, 2.38, 8.01], [15.93, -1.86, 8.01], [15.95, 2.35, 7.99], [18.92, -1.86, 8.0], [0.9, -1.79, 7.86], [4.01, -6.1, 7.88], [4.13, -1.75, 7.73], [6.96, -6.05, 7.82], [6.83, 0.29, 9.91], [9.87, -3.77, 9.83], [9.79, 0.35, 9.98], [12.91, -3.83, 9.99], [12.82, 0.32, 9.98], [15.92, -4.04, 10.01], [15.91, 0.24, 9.99], [19.06, -4.1, 10.02], [18.72, -0.05, 10.14], [1.17, 0.19, 9.94], [4.44, -4.49, 9.96], [4.0, 0.16, 9.86], [6.99, -3.78, 9.62], [12.92, 2.6, 12.33], [15.9, 2.08, 12.32], [18.84, 1.48, 12.4], [8.0, 0.99, 12.32], [11.03, 0.39, 12.42], [14.0, -0.21, 12.39], [16.9, -0.8, 12.39], [19.83, -1.42, 12.39], [2.97, -0.61, 12.33], [6.02, -1.22, 12.28], [9.06, -1.8, 12.32], [12.03, -2.4, 12.38], [14.92, -3.03, 12.39], [17.81, -3.61, 12.39], [17.85, 4.25, 12.39], [3.96, -3.38, 12.33], [6.96, -4.03, 12.3], [10.01, -4.69, 12.37], [12.95, -5.29, 12.35], [4.9, -6.25, 12.32], [7.93, -6.84, 12.36], [12.64, 0.94, 13.53], [15.59, 0.37, 13.53], [18.53, -0.23, 13.54], [7.68, -0.69, 13.49], [10.68, -1.28, 13.55], [13.64, -1.87, 13.57], [16.56, -2.46, 13.57], [19.51, -3.07, 13.53], [2.66, -2.27, 13.45], [5.64, -2.88, 13.46], [8.66, -3.49, 13.45], [11.63, -4.09, 13.5], [14.59, -4.7, 13.56], [14.58, 3.16, 13.58], [17.55, 2.58, 13.56], [3.62, -5.07, 13.49], [6.63, -5.69, 13.54], [9.64, -6.32, 13.49], [9.65, 1.52, 13.51], [1.65, 0.53, 13.48], [4.65, -0.1, 13.46], [11.3, 2.07, 14.73], [14.26, 1.48, 14.72], [17.23, 0.89, 14.73], [6.31, 0.46, 14.68], [9.31, -0.14, 14.72], [12.3, -0.73, 14.76], [15.26, -1.33, 14.76], [18.23, -1.93, 14.73], [1.36, -1.13, 14.7], [4.32, -1.75, 14.66], [7.33, -2.37, 14.65], [10.32, -2.95, 14.7], [13.26, -3.55, 14.74], [16.23, -4.14, 14.77], [16.25, 3.7, 14.75], [2.31, -3.92, 14.7], [5.3, -4.56, 14.68], [8.31, -5.15, 14.7], [11.3, -5.78, 14.7], [3.33, -6.77, 14.7], [6.29, -7.38, 14.67], [10.95, 0.42, 15.98], [13.93, -0.18, 16.0], [16.91, -0.8, 15.99], [5.98, -1.22, 15.91], [8.96, -1.81, 15.93], [11.95, -2.4, 15.98], [14.93, -3.0, 16.01], [17.91, -3.6, 16.0], [18.91, 1.41, 15.96], [4.0, -3.42, 15.93], [6.98, -4.01, 15.91], [9.96, -4.62, 15.94], [12.94, -5.21, 15.98], [12.94, 2.62, 16.01], [15.92, 2.02, 15.99], [19.91, -1.41, 15.96], [4.99, -6.23, 15.93], [7.97, -6.84, 15.92], [7.97, 1.01, 15.94], [17.92, 4.22, 15.96], [3.0, -0.61, 15.93], [9.61, 1.56, 17.22], [12.58, 0.97, 17.26], [15.57, 0.34, 17.24], [4.65, -0.07, 17.16], [7.62, -0.66, 17.15], [10.6, -1.26, 17.19], [13.6, -1.87, 17.24], [16.61, -2.47, 17.27], [17.61, 2.53, 17.21], [2.68, -2.3, 17.2], [5.66, -2.88, 17.19], [8.62, -3.46, 17.18], [11.6, -4.06, 17.21], [14.6, -4.67, 17.24], [14.61, 3.16, 17.25], [18.57, -0.28, 17.21], [3.67, -5.1, 17.17], [6.67, -5.69, 17.15], [9.64, -6.28, 17.17], [19.59, -3.08, 17.23], [1.68, 0.53, 17.2], [2.45, -1.84, 1.55], [5.43, -6.08, 1.53], [5.48, -1.89, 1.53], [8.46, -6.14, 1.52], [8.51, -1.93, 1.54], [11.46, -6.16, 1.6], [11.47, -1.92, 1.6], [11.44, 2.29, 1.73], [14.42, -1.89, 1.65], [14.42, 2.37, 1.73], [17.37, -1.84, 1.63], [17.37, 2.41, 1.64], [2.44, -6.04, 1.58], [2.48, 0.25, 3.63], [5.47, -3.97, 3.6], [5.48, 0.24, 3.59], [8.47, -4.0, 3.61], [8.47, 0.22, 3.65], [11.45, -3.99, 3.67], [11.45, 0.22, 3.73], [14.42, -3.98, 3.75], [14.43, 0.24, 3.75], [17.39, -3.96, 3.75], [17.39, 0.27, 3.71], [20.36, -3.94, 3.7], [2.46, -3.97, 3.67], [5.46, -6.08, 5.78], [5.49, -1.84, 5.68], [8.46, -6.06, 5.75], [8.45, -1.84, 5.76], [11.44, -6.06, 5.82], [11.44, -1.83, 5.84], [11.43, 2.38, 5.89], [14.42, -1.85, 5.89], [14.43, 2.36, 5.9], [17.43, -1.85, 5.9], [17.39, 2.36, 5.83], [2.48, -6.05, 5.83], [2.49, -1.86, 5.82], [5.4, -3.94, 7.77], [5.46, 0.34, 7.86], [8.44, -3.93, 7.77], [8.42, 0.3, 7.9], [11.42, -3.89, 7.91], [11.4, 0.3, 7.95], [14.41, -3.94, 7.98], [14.43, 0.27, 7.98], [17.43, -3.99, 7.99], [17.48, 0.25, 8.0], [20.42, -3.94, 7.96], [2.52, 0.2, 7.83], [5.23, -2.04, 10.09], [8.63, -5.95, 10.09], [8.21, -1.75, 10.11], [11.41, -5.92, 10.24], [11.25, -1.74, 10.19], [11.4, 2.42, 10.23], [14.4, -1.77, 10.27], [14.47, 2.33, 10.22], [17.4, -2.06, 10.27], [17.57, 2.23, 10.2], [2.62, -6.13, 10.16], [2.59, -3.12, 8.99], [6.44, -5.77, 10.68]]}, "notes_on_the_results": {"doubts": ["For S in place of Ru, with one Ru vacancy, at the interface: its route along [001] passes a form with an atom on another element's site, and such routes weren't sought systematically.", "For S in place of Ru, with one Ru vacancy, at the interface: its route along [1-10] passes a form with an atom on another element's site, and such routes weren't sought systematically.", "For S in place of Ru, with one Ru vacancy, in the perfect crystal: its lowest form has an atom on another element's site, and might come apart. Such forms weren't sought systematically, so other cells may have one that was missed. In r²SCAN, at the relaxations' settings, it lies 0.37 eV under the lowest relaxed form with none, from which its barriers would be that much lower.", "For S in place of Ru, with one Ru vacancy, in the perfect crystal: its route in any direction passes a form with an atom on another element's site, and such routes weren't sought systematically."]}, "run_times": ["search for forms and paths on the learned potential PET-MAD, 3 runs (302 atoms): 55 to 14,609 s each on 16 vCPUs (AMD EPYC, AMD EPYC 9755).", "r²SCAN relaxations of forms, paths and saddles in the DFT code, 70 runs (302 atoms): 510 to 7,129 s each on 16 vCPUs (AMD EPYC, AMD EPYC 9755, Intel Xeon, Intel Xeon 6975P-C, Intel Xeon Platinum 8259CL, Intel Xeon Platinum 8488C).", "search for forms and paths on the learned potential PET-MAD, 23 runs (127 to 302 atoms): 4 to 3,679 s each on 8 vCPUs (AMD EPYC, AMD EPYC 9755, Intel Xeon).", "r²SCAN relaxations of forms, paths and saddles in the DFT code, 47 runs (302 atoms): 18 to 164 s each on one H100.", "force constants on the learned potential PET-MAD, from which DFT's optimiser starts, 36 runs (302 atoms): 88 to 204 s each on 8 vCPUs (AMD EPYC 9755).", "r²SCAN single point, with a search for lower electronic states, in the DFT code, 16 runs (127 to 432 atoms): 32 to 202 s each on one H100.", "PBEsol stresses of the perfect crystal, for its lattice, in the DFT code (2 atoms): 5 s on 16 vCPUs (AMD EPYC).", "PBEsol single point, with a search for lower electronic states, in the DFT code, 4 runs (127 to 302 atoms): 23 to 55 s each on one H100.", "RPBE stresses of the perfect crystal, for its lattice, in the DFT code (2 atoms): 5 s on 16 vCPUs (AMD EPYC).", "RPBE single point, with a search for lower electronic states, in the DFT code, 4 runs (127 to 302 atoms): 25 to 44 s each on one H100.", "r²SCAN single point, with a search for lower electronic states, in the DFT code, 2 runs (128 to 303 atoms): 28 to 91 s each on one H200.", "PBEsol single point, with a search for lower electronic states, in the DFT code, 2 runs (128 to 303 atoms): 22 to 64 s each on one H200.", "RPBE single point, with a search for lower electronic states, in the DFT code, 2 runs (128 to 303 atoms): 21 to 47 s each on one H200.", "r²SCAN relaxations of forms, paths and saddles in the DFT code, 9 runs (127 atoms): 105 to 1,418 s each on 8 vCPUs (AMD EPYC, Intel Xeon).", "r²SCAN single point, with a search for lower electronic states, in the DFT code (128 atoms): 307 s on 16 vCPUs (AMD EPYC).", "r²SCAN relaxation (127 atoms): 116 s on 8 vCPUs (AMD EPYC).", "r²SCAN relaxation (431 atoms): 17 s on one H100."]}